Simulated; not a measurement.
{"property": "adsorption energy", "adsorbate": "BuPO3H2", "adsorbate_name": "butylphosphonic acid", "adsorbate_formula": "C4H11O3P", "surface": "bare TiN(100)", "series": ["Adsorption of butyl compounds, BuX, on bare TiN(100), changing the head group X", "Adsorption of BuPO3H2 on the metals, nitrides and oxides that meet in selective deposition, changing the surface"], "definition": "The energy of the slab with one adsorbate, less those of the relaxed clean slab and the free adsorbate, so that a negative one means binding. It has no zero-point, thermal or spin–orbit term.", "method": "Plane-wave PAW DFT, with a dipole correction and Gaussian smearing of 0.2 eV, extrapolated to none. r²SCAN+rVV10 relaxed the slabs at a cutoff of 570 eV with a shifted 2×2 mesh, and their energies are single points with a shifted 3×3 mesh. rev-vdW-DF2 and vdW-DF2 each relaxed the lowest structure and its references again, with no search of its own (so a looser form may be lower in it) and with the slab scaled to its own lattice, at 510 eV (570 for vdW-DF2). The free adsorbate is in a box, at Γ with 0.01 eV of smearing, relaxed from a conformer that the learned potential OrbMol chose. The DFT code's cutoffs are the middle of a smooth edge, and its single points have its search for lower electronic states. The slab's runs have no spin.", "slab": "The slab was cut from the bulk crystal, with 4 atomic layers. The lowest 2 are held at the bulk's places. Its pattern was then repeated in a wider cell. Its cell has 80 Ti and 80 N, and one adsorbate on one side, which is 0.56 per nm².", "search": "The learned potential PET-MAD with D3 and another learned potential proposed poses from 240 starts and 48 further moves. DFT took a few steps in 20 trials, and went on to relax 6. The search was for the whole molecule, and didn't look for its reactions, whose products may lie much lower. Starts were put in contact, so a barrier may lie between the gas and a structure here.", "known_errors": "Against 5 measured energies of small molecules on RuO₂, IrO₂ and TiN, r²SCAN+rVV10 failed our check. It missed them by 0.47 eV on average (41% of their mean), mostly binding too strongly. The other methods' errors in the energies were 31% in rev-vdW-DF2, 17% in vdW-DF2 and 36% in RPBE. None of those adsorbates had P. Against the RPA on its own structures, on Cu, Ru, Mo and TiN, r²SCAN+rVV10 bound molecules more strongly by 0.42 eV on average (44%, in 38 cases), and atoms and radicals by 0.45 eV (12%, in 17). rev-vdW-DF2 did so by 21% and 13%. In 70 random cases, two searches that were at least as thorough as this one differed by over 0.05 eV in five (by up to 1.2 eV, or about 50%), and in a sixth only one of them found a minimum with the molecule whole. So a lower structure is missed in a few per cent or more. In 25 cases, 1.3 to 2 times the area moved the energy by 0.02 eV on average (1%), and 0.19 at most. On ten metallic faces two more held layers moved CO's and O's energies by 0.06 eV on average (2%), and by 0.13 at most. ", "adsorption_energy_eV": {"r²SCAN+rVV10": -1.79, "rev-vdW-DF2": -1.49, "vdW-DF2": null}, "why_null": {"vdW-DF2": "It didn't keep this form in that functional. It is split into C4H10O2P (bonded to the surface's N and Ti) and OH (bonded to the surface's Ti). Within the adsorbate 1 P–O bond opened. Within the slab 1 Ti–N bond opened."}, "agreement": "The 2 functionals agree on the sign. They span 0.30 eV, or 17% of r²SCAN+rVV10's value.", "lower_product_from_another_start": {"about": "So in r²SCAN+rVV10 the whole adsorbate is at best metastable. The barrier to this wasn't calculated and may be high, and other products may lie lower.", "binding": "It is split into C4H10O3P (bonded to the surface's Ti) and H (bonded to the surface's Ti). Within the adsorbate 1 O–H bond opened.", "energy_from_the_same_zero_eV": {"r²SCAN+rVV10": -3.46, "rev-vdW-DF2": -2.9, "vdW-DF2": -3.1}}, "log10_of_the_desorption_rate_per_s": {"about": "Only an estimate, which takes the binding energy for the barrier. Its prefactor of 1e16 per second is assumed, and could be off by two or three powers of ten. Each 0.1 eV of error in the energy is about another, and r²SCAN+rVV10 mostly binds too strongly, so the true rate is probably higher, and may lie outside the range. A reaction may come first.", "150 °C": {"r²SCAN+rVV10": -5, "range_over_the_functionals": [-5, -2]}, "300 °C": {"r²SCAN+rVV10": 0, "range_over_the_functionals": [0, 3]}}, "in_r²SCAN+rVV10": {"geometry": {"about": "A bond here is a distance within 0.4 Å of the sum of two covalent radii, or 0.3 Å with H.", "binding": "3 of its O are each bonded to 1 Ti of the surface; its P is bonded to 1 N of the surface.", "bonds_to_the_surface": {"adsorbate O (which had bonds to 1 H and 1 P) to surface Ti (which had 5 N among its neighbours)": {"ang": [2.11, 2.11], "bond_index_ICOBI": [0.36, 0.36]}, "adsorbate P (which had bonds to 1 C and 3 O) to surface N (which had bonds to 5 Ti)": {"ang": [1.66], "bond_index_ICOBI": [0.89]}, "adsorbate O (which had bonds to 1 P) to surface Ti (which had 5 N among its neighbours)": {"ang": [2.17], "bond_index_ICOBI": [0.36]}}, "height_of_its_lowest_P_over_the_outermost_N_and_Ti_ang": 1.93, "its_most_changed_bonds_free_and_adsorbed_ang": {"P–O": [[1.601, 1.848], [1.604, 1.846], [1.468, 1.544]], "P–C": [[1.787, 1.828]]}, "largest_move_in_the_slab_but_for_H_ang": {"N": 0.24}, "shortest_distance_to_its_periodic_images_ang": 9.36}, "parts_of_the_energy_eV": {"straining_the_slab": 0.99, "straining_the_adsorbate": 4.36, "joining_the_two_in_those_shapes": -7.14}, "rVV10's_term_within_the_whole_eV": -0.57, "bader_charges_e": {"net_on_the_adsorbate's_atoms": -0.03, "at_its_closest_bonds_before_and_after": {"adsorbate O (which had bonds to 1 H and 1 P)": [-1.4, -1.31], "adsorbate P (which had bonds to 1 C and 3 O)": [3.63, 3.39], "surface N (which had bonds to 5 Ti)": [-1.78, -2.06], "adsorbate O (which had bonds to 1 P)": [-1.54, -1.51]}}, "dipole_of_the_free_adsorbate_debye": 1.45, "work_function_clean_and_covered_eV": [2.79, 2.85], "d_band_centre_of_the_clean_site_from_the_fermi_level_eV": {"Ti": 0.83}, "structure": {"about": "In Å, from the slab's nearest atom, with z along the outward normal.", "cell_ang": [[13.359, 0.0, 0.0], [0.0, 13.359, 0.0], [0.0, 0.0, 30.0]], "adsorbate": ["C 1.46 -0.43 6.62", "C 1.84 -0.57 5.15", "C 0.69 -0.21 4.21", "C 1.08 -0.36 2.74", "P -0.30 0.10 1.63", "O -1.74 0.58 1.87", "O 0.34 1.83 1.76", "O -0.83 -1.66 1.77", "H 1.17 0.60 6.85", "H 0.62 -1.07 6.87", "H 2.29 -0.69 7.27", "H 2.15 -1.60 4.94", "H 2.70 0.06 4.92", "H -0.18 -0.85 4.43", "H 0.37 0.83 4.40", "H 1.92 0.31 2.52", "H 1.35 -1.39 2.53", "H -0.46 2.34 1.96", "H -1.77 -1.60 1.96"], "nearest_atoms_of_the_slab": ["N 0.00 0.00 0.00", "Ti 0.66 2.15 -0.30", "Ti -0.76 -2.11 -0.30", "Ti -2.24 0.74 -0.24", "N -1.43 2.73 -0.28", "N -2.78 -1.32 -0.28", "N 2.62 1.36 -0.24", "N 1.28 -2.66 -0.24", "Ti 2.04 -0.68 -0.39", "N 1.27 4.06 -0.22", "N -1.42 -4.01 -0.22", "N -4.11 1.37 -0.21", "Ti -0.76 4.73 -0.40", "Ti -3.44 -3.32 -0.40", "N 3.95 -1.32 -0.22"]}}, "as_the_other_functionals_relaxed_it": {"rev-vdW-DF2": {"lattice_longer_by_percent": 0.1, "bond_from_its_O_to_Ti_ang": 2.12}}, "orbital_levels_from_the_vacuum_eV": {"about": "An empty level within 1.2 eV of the vacuum is left out.", "r²SCAN+rVV10": {"free_adsorbate": {"highest_filled": -7.17}}}, "runs_below": "They are those on the slab with its adsorbate, and any that ran out of memory. The references' had like inputs, and are left out with their warnings. The first steps were stopped after six on purpose, which the DFT code can call a failure.", "run_times": ["relaxations with a learned potential, and not DFT (179 atoms): 56 s on one shared H100.", "search for poses with the learned potential PET-MAD-S 1.6.0 and D3 (179 atoms): 2,397 s on 16 vCPUs (AMD EPYC).", "run in the DFT code that needed more memory, 14 runs: 183 to 410 s each on 8 vCPUs (AMD EPYC).", "r²SCAN+rVV10 first steps from several poses in the DFT code, 6 runs (179 atoms): 1,043 to 2,015 s each on 16 vCPUs (AMD EPYC).", "r²SCAN+rVV10 relaxation, 6 runs (179 atoms): 1,151 to 2,194 s each on 16 vCPUs (AMD EPYC, Intel Xeon).", "r²SCAN+rVV10 single point, 2 runs (179 atoms): 447 to 876 s each on 32 vCPUs (AMD EPYC).", "rev-vdW-DF2 relaxation, 2 runs (179 atoms): 898 to 1,268 s each on 16 vCPUs (AMD EPYC).", "rev-vdW-DF2 single point, 2 runs (179 atoms): 156 to 171 s each on 32 vCPUs (AMD EPYC).", "vdW-DF2 relaxation, 2 runs (179 atoms): 1,796 to 3,191 s each on 16 vCPUs (AMD EPYC).", "vdW-DF2 single point, 2 runs (179 atoms): 188 to 189 s each on 32 vCPUs (AMD EPYC)."]}